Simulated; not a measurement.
{"formula": "MnSn3Se4", "space_group": "Cmmm", "property": "magnetic ground state among collinear orders", "method": {"name": "r²SCAN+rVV10", "program": "dft", "known_error": "On metals of V to Ni other than oxides and halides in our tests, it told rightly whether a magnet has a net moment or is an antiferromagnet in 82 of 96, made strong magnets' net moments 14% too large on average, and gave moments to 13 of 22 that have no magnetic order. Its competing phases and elements may have used one too. Put on one zero, their energies agreed within 0.13 meV per atom in nine of ten, but about one magnetic run in fifty ended in another state."}, "notes": ["The moments are spins alone, and a site's is that within a sphere whose radius is about 0.4 of its atom's shortest bond.", "The values with spin–orbit coupling rest on a further run, with no atom moved and the spins started along c. All the others leave it out.", "The ground state's two gaps alone don't show whether spin–orbit coupling has inverted the bands.", "r²SCAN+rVV10 can give a metal moments that are too large, or that the real one lacks, and can choose the wrong order."], "caution": "Some of these results are doubtful; see the notes after them.", "structure": {"cell": {"a": 8.304, "b": 11.682, "c": 4.133}, "sites": [["Mn", "2a", 0, 0, 0], ["Sn", "2b", 0.5, 0, 0], ["Sn", "4f", 0.25, 0.25, 0.5], ["Se", "4h", 0.2286, 0, 0.5], ["Se", "4i", 0, 0.2377, 0]], "relaxed_in": "r²SCAN+rVV10", "starting_structure": "a calculated one from the Alexandria database"}, "values": {"magnetic_order": "antiferromagnetic", "kind_of_order_is_decided_in_this_method": true, "net_moment_μB_per_formula_unit": 0.0, "site_moments_μB": {"Mn": [4.44, -4.44]}, "with_spin_orbit": {"sizes_of_spin_moments_μB": {"Mn": 4.44}}, "without_it_on_the_same_k_points": {"sizes_of_spin_moments_μB": {"Mn": 4.44}}, "list_of_orders": [{"order": "the ground state's order (spins opposed in all of the Mn–Mn pairs at 4.13 Å and half at 7.17 Å)", "energy_meV_per_magnetic_atom": -9.5}, {"order": "spins opposed in none of the Mn–Mn pairs at 4.13 Å and half at 7.17 Å", "energy_meV_per_magnetic_atom": -9.1}, {"order": "spins opposed in all of the Mn–Mn pairs at 4.13 Å and all at 7.17 Å", "energy_meV_per_magnetic_atom": -1.6}, {"order": "spins opposed in all of the Mn–Mn pairs at 4.13 Å and none at 7.17 Å", "energy_meV_per_magnetic_atom": -1.0}, {"order": "parallel spins", "energy_meV_per_magnetic_atom": 0}]}, "ground_state": {"method": "r²SCAN+rVV10", "program": "dft", "energy_above_hull_meV_per_atom": 79}, "notes_on_the_results": {"notes": ["By their coarse meshes of k-points, the list's energies can be several meV off.", "Spins are opposed in all of the Mn–Mn pairs at 4.13 Å. The spins form alternating (111) layers, 3.5 Å apart.", "This is the lowest state found from six collinear starts. The list's distances and energies, per Mn, are from rougher runs with fewer k-points, on the structure relaxed from parallel spins. With the two compared states relaxed and with the full k-points, this state lies 10.8 meV per Mn below parallel spins. The list leaves out further states, from +0.6 up.", "The ground state's bands, in r²SCAN+rVV10, touch or overlap only slightly, and that functional can close a real gap."]}}